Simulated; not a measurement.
{"formula": "TiCu3Zn", "space_group": "Cmcm", "property": "Bader charges", "method": {"name": "r²SCAN, with Bader's analysis of the density", "program": "our DFT code", "known_error": "In our tests on over 100 crystals, our DFT code's and VASP's mean charges of an element differed by 0.01 e in the median, and by about 0.3 e at most, in perchlorates, where our DFT code's match a calculation with all the electrons."}, "notes": ["Sites are numbered by element in the order of the structure's list, and are given only where an element's atoms differ by 0.05 e or more.", "A Bader charge is not an oxidation state: in a salt it's usually smaller, and in an alloy it also counts how the atoms share the space.", "Our own script averages the atoms' charges, and gives any maximum of the density on a bond between two like atoms of a non-metal or metalloid to those atoms.", "Electrons between the atoms, as in an electride, count as an atom's unless the density has a maximum there."], "values": {"mean_charges_e": {"Ti": 1.37, "Cu": -0.46, "Zn": 0.01}, "charges_of_unlike_sites_e": {"Cu1": -0.3, "Cu2": -0.64, "Cu3": -0.43}, "mean_basin_volumes_Å3": {"Ti": 10.1, "Cu": 13.6, "Zn": 12.9}}, "structure": {"cell": {"a": 4.294, "b": 13.828, "c": 4.298}, "sites": [["Ti", "4c", 0, 0.1467, 0.25], ["Cu", "4c", 0, 0.5438, 0.25], ["Cu", "4c", 0, 0.751, 0.25], ["Cu", "4c", 0, 0.9524, 0.25], ["Zn", "4c", 0, 0.3519, 0.25]], "relaxed_in": "r²SCAN", "starting_structure": "a calculated one from the Alexandria database"}, "ground_state": {"method": "r²SCAN", "program": "our DFT code", "energy_above_hull_meV_per_atom": 22, "magnetic_order": "none"}, "run_times": {"this_property": ["Our DFT code, r²SCAN single point with Bader charges (10 atoms, 672 k-points): 47 s on 4 vCPUs (AMD EPYC)."]}}